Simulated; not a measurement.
{"formula": "Ni4PdPt3", "space_group": "P4/mmm", "property": "magnetic ground state among collinear orders", "method": {"name": "r²SCAN", "program": "dft", "known_error": "On metals of V to Ni other than oxides and halides in our tests, it told rightly whether a magnet has a net moment or is an antiferromagnet in 82 of 96, made strong magnets' net moments 14% too large on average, and gave moments to 13 of 22 that have no magnetic order. Its competing phases and elements may have used any of our builds. Put on one zero, their energies agreed within 0.13 meV per atom in nine of ten, but about one magnetic run in fifty ended in another state."}, "notes": ["The moments are spins alone, and a site's is that within a sphere whose radius is about 0.4 of its atom's shortest bond.", "A label such as Ni1 counts that element's sites, in the structure's order.", "The values with spin–orbit coupling rest on a further run, with no atom moved and the spins started along c. All the others leave it out.", "Moments that are too large can reverse the polarisation's sign, as they do in iron.", "In our tests r²SCAN made most magnetic metals' net moments too large, a few by over half. A weak moment can be several times too large, and even a large one may not be real."], "caution": "Some of these results are doubtful; see the notes after them.", "structure": {"cell": {"a": 3.105, "c": 10.883}, "sites": [["Ni", "2g", 0, 0, 0.1264], ["Ni", "2g", 0, 0, 0.3749], ["Pd", "1c", 0.5, 0.5, 0], ["Pt", "1d", 0.5, 0.5, 0.5], ["Pt", "2h", 0.5, 0.5, 0.2496]], "relaxed_in": "r²SCAN", "starting_structure": "a calculated one from the Alexandria database"}, "values": {"magnetic_order": "ferromagnetic", "kind_of_order_is_decided_in_this_method": true, "net_moment_μB_per_formula_unit": 4.83, "magnetisation_T": 0.54, "site_moments_μB": {"Ni1": 0.96, "Ni2": 0.9, "Pd": 0.29, "Pt1": 0.39, "Pt2": 0.36}, "spin_polarisation_at_fermi_level_percent": -69, "with_spin_orbit": {"sizes_of_spin_moments_μB": {"Ni": 0.93, "Pd": 0.29, "Pt": 0.36}, "net_spin_moment_μB_per_formula_unit": 4.8}, "without_it_on_the_same_k_points": {"sizes_of_spin_moments_μB": {"Ni": 0.95, "Pd": 0.29, "Pt": 0.37}, "net_spin_moment_μB_per_formula_unit": 4.91}, "list_of_orders": [{"order": "parallel spins", "energy_meV_per_magnetic_atom": 0}, {"order": "spins opposed in all of the Ni1–Ni2 pairs at 2.70 Å, all of the Ni1–Ni1 pairs at 2.75 Å and none at 3.10 Å (no moment on Pt)", "energy_meV_per_magnetic_atom": 17.9}, {"order": "spins opposed in none of the Ni1–Ni2 pairs at 2.70 Å, all of the Ni1–Ni1 pairs at 2.75 Å and none at 3.10 Å", "energy_meV_per_magnetic_atom": 23}]}, "ground_state": {"method": "r²SCAN", "program": "dft", "energy_above_hull_meV_per_atom": 74}, "notes_on_the_results": {"notes": ["By their coarse meshes of k-points, the list's energies can be several meV off.", "The polarisation is averaged over about 0.1 eV, and is negative since it favours the minority spin.", "This is the lowest state found from 42 collinear starts. The list's distances and energies, per Ni, are from rougher runs with fewer k-points, on the structure relaxed from parallel spins. With the two compared states relaxed and with the full k-points, the best other state lies 16.3 meV per Ni higher. The list leaves out further states, from +32 up."]}}